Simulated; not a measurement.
{"material": "amorphous Ge₂₂Sb₉Te₄₅Se₂₄", "nominal_atomic_percent": {"Ge": 22.0, "Sb": 9.0, "Se": 24.0, "Te": 45.0}, "how_its_cells_were_made": "A learned potential (a NEP) cooled 6 melts of about 99 atoms (starting temperature 1200 K) at 0.7 K/ps, under 0.3 GPa, and another, PET-MAD, annealed them. VASP, in r²SCAN+rVV10 without spin, then relaxed each glass's atoms and volume at 0 K. The melts were cooled under a load, which was chosen to bring six trial glasses near their measured densities. So fast a quench leaves more disorder than a real glass has, and the composition may really crystallise or unmix.", "cells": 6, "density": {"method": "The volume that VASP's r²SCAN+rVV10 gave after the learned potential's quench.", "known_error": "It was about 4% under the measured density in 32 chalcogenide glasses and films.", "g_per_cm3": 5.2}, "thermal_conductivity": {"method": "Calculated by the harmonic theory of Allen and Feldman, in r²SCAN+rVV10 without spin, by our plane-wave PAW DFT code. That relaxed each cell's atoms again at its volume, to 0.003 eV/Å, and found its force constants by perturbation theory, at 300 eV and Γ. They were interpolated to 4×4×4 wavevectors, with the long-ranged forces of the Born charges. Those forces are left out in cell 3, where the filled and empty levels at that k-point, which may be a defect's, lie within 0.5 eV, and the levels there are smeared by 0.05 eV. A mode's diffusivity sums its couplings to the others by the heat flux, and we gave that sum's delta function a Gaussian's standard deviation of 0.31 to 0.32 meV, which is four spacings of the lower half of the modes. The modes have Bose–Einstein statistics, and the structure is frozen at every temperature. Anharmonicity, the long free paths of sound waves, any electrons' heat and a film's interfaces are left out.", "known_error": "It usually reads low, and it failed its check on changes. For about 35 chalcogenide glasses and films at room temperature, it gave a median of about 0.75 of the measured value, and 0.6 to 1.15 for eight in ten. Most bulk selenides read about 0.7, as did Ge₂Sb₂Te₅, the best-measured film, while one laboratory's films and two Te-rich glasses mostly read high. It followed the changes among bulk Ge–Ga–Se glasses, but among like tellurides it did worse than assuming none. Other temperatures are unchecked, and many such glasses soften or crystallise below 600 K.", "numerical_tests": "In tests on about ten chalcogenide cells, another k-point moved the value at 300 K by up to 4%, and the recommended 500 eV by about 1% at most. Leaving out the Born charges' forces lowered it by 2 to 6%. VASP's force constants, with our own sum, gave 7% more in one cell. Twice the atoms moved GeSe₂'s by −1 ± 3%.", "at_300_k_w_per_m_k": 0.14, "its_standard_error_over_the_cells": 0.003, "by_cell_at_300_k_w_per_m_k": {"1": 0.138, "2": 0.144, "3": 0.139, "4": 0.133, "5": 0.15, "6": 0.135}, "thermal_diffusivity_at_300_k_mm2_per_s": 0.116, "by_temperature_w_per_m_k": {"100 K": 0.131, "150 K": 0.136, "200 K": 0.138, "250 K": 0.139, "300 K": 0.14, "400 K": 0.14, "500 K": 0.141, "600 K": 0.141}}, "minimum_thermal_conductivity": {"method": "Cahill and Pohl's formula, for comparison, with the speeds of sound from Voigt's averages of VASP's r²SCAN+rVV10 elastic constants. For those a learned potential proposed how the ions follow a strain.", "known_error": "It reads high. For about 35 chalcogenides, the value at 300 K was a median 1.3 times the measured one, and 1.1 to 2.1 for eight in ten. Such cells' Young's moduli average about 14% under the measured ones, so the speeds are probably a little low.", "longitudinal_and_transverse_speeds_km_per_s": [2.28, 1.24], "at_300_k_w_per_m_k": 0.25, "at_high_temperature_w_per_m_k": 0.26}, "thermodynamics": {"method": "Our harmonic sums over the same r²SCAN+rVV10 modes of our DFT code, at constant volume.", "known_error": "They weren't checked against measurements. They leave out anharmonicity, expansion, the glass transition and the configurational entropy.", "heat_capacity_j_per_g_k": {"100 K": 0.186, "150 K": 0.212, "200 K": 0.223, "250 K": 0.229, "300 K": 0.233, "400 K": 0.237, "500 K": 0.238, "600 K": 0.239}, "vibrational_entropy_at_300_k_j_per_k_and_mole_of_atoms": 45.9, "zero_point_energy_mev_per_atom": 21.8}, "vibrations": {"method": "Our sums over the same harmonic r²SCAN+rVV10 modes and Allen–Feldman diffusivities of our DFT code, with the cells pooled. A participation ratio is 1 where all atoms share a mode's energy equally.", "known_error": "They weren't checked against measurements. In four cells of various glasses, VASP's wavenumbers agreed within about 5 cm⁻¹ (root mean square). So small a cell describes the lowest band poorly, and overstates a localised mode's participation ratio.", "columns": ["per cent of the modes", "their mean diffusivity in mm²/s", "per cent of the conductivity at 300 K", "their mean participation ratio at Γ", "per cent of the infrared intensity at Γ, by the Born charges of cells 1, 2, 4, 5 and 6"], "by_wavenumber_per_cm": {"0 to 20": [3.1, 0.458, 12.7, 0.37, 0.8], "20 to 40": [11.1, 0.277, 27.5, 0.44, 2.7], "40 to 60": [14.5, 0.196, 25.3, 0.45, 4.5], "60 to 80": [14.2, 0.14, 17.7, 0.45, 7.0], "80 to 100": [10.3, 0.089, 8.1, 0.35, 6.6], "100 to 120": [6.1, 0.046, 2.4, 0.22, 7.4], "120 to 140": [4.5, 0.027, 1.1, 0.13, 8.5], "140 to 160": [7.5, 0.028, 1.8, 0.16, 8.9], "160 to 180": [6.9, 0.021, 1.3, 0.13, 7.5], "180 to 200": [4.5, 0.014, 0.5, 0.08, 8.1], "200 to 220": [4.0, 0.013, 0.4, 0.07, 8.3], "220 to 240": [4.2, 0.011, 0.4, 0.07, 8.7], "240 to 260": [3.5, 0.01, 0.3, 0.07, 10.0], "260 to 280": [3.2, 0.01, 0.2, 0.07, 6.1], "280 to 300": [2.2, 0.009, 0.2, 0.06, 4.4], "300 to 320": [0.3, 0.003, 0.0, 0.04, 0.6]}}, "dielectric_response": {"method": "Perturbation theory in r²SCAN+rVV10 by our DFT code, on one shifted k-point, with the ions' part from the harmonic modes at Γ. One soft mode can dominate that part in a cell, so these are medians over cells 1, 2, 4, 5 and 6.", "known_error": "These weren't checked against measurements, and defect levels in a quenched cell's gap can inflate them. In 99 chalcogenide cells the electronic constant was a median 6% above that of a method in VASP, and the static one 9%. In cells 1, 2, 4, 5 and 6, the program warned that the k-points may be too few for this response.", "electronic_dielectric_constant": 13.2, "static_dielectric_constant": 25.5, "mean_born_charges_e": {"Ge": 2.41, "Sb": 2.85, "Se": -1.8, "Te": -0.75}}, "run_times": ["r²SCAN+rVV10 relaxation, perturbation theory with a field and Allen–Feldman sums in our DFT code, 5 runs (95 to 101 atoms): 1,086 to 3,652 s each on 16 vCPUs (AMD EPYC).", "r²SCAN+rVV10 relaxation, perturbation theory and Allen–Feldman sums in our DFT code (99 atoms): 1,004 s on 16 vCPUs (AMD EPYC)."]}